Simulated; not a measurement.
{"formula": "K4AsH", "space_group": "C2/c", "property": "spin–orbit splittings at the band edges", "method": {"name": "r²SCAN with spin–orbit coupling", "program": "dft", "known_error": "In our tests on 11 semiconductors with no atom heavier than tellurium, r²SCAN's split-off energies were typically 5% under the measured ones (in Carrier and Wei, arXiv:cond-mat/0403409), while its gaps are usually too narrow, and its spin splittings have had only one test against measurement (Sakano et al., arXiv:1205.3005)."}, "notes": ["The bands, and so the gap, were made self-consistent with spin–orbit coupling, with no atom moved.", "The crystal has an inversion, which with time reversal keeps every level twofold, so no band's spins are split.", "Coordinates of k are in the reciprocal axes of the conventional cell."], "caution": "The crystal's structure or ground state is in some doubt; see the notes after the results.", "structure": {"cell": {"a": 9.723, "b": 15.889, "c": 7.119, "beta": 127.9}, "sites": [["K", "8f", 0.137, 0.2043, 0.1203], ["K", "8f", 0.233, 0.4712, 0.2672], ["As", "4e", 0, 0.6323, 0.25], ["H", "4e", 0, 0.0761, 0.25]], "relaxed_in": "r²SCAN+rVV10", "starting_structure": "a calculated one from the Alexandria database"}, "values": {"r²SCAN_gap_without_the_coupling_eV": 0.89, "r²SCAN_gap_with_the_coupling_eV": 0.88, "valence_top_at": "near k = (0.71, 0.04, −0.13)", "conduction_bottom_at": "near k = (0.22, 0.01, 0.01)", "valence_spin_splitting_meV": 0, "valence_spin_splitting_coefficient_α_eV_Å": 0, "conduction_spin_splitting_meV": 0, "conduction_spin_splitting_coefficient_α_eV_Å": 0}, "ground_state": {"method": "r²SCAN+rVV10", "program": "dft", "energy_above_hull_meV_per_atom": 65, "magnetic_order": "none"}, "notes_on_the_results": {"notes": ["Without the coupling, neither edge is a threefold level that lies clear of the other bands, so no split-off energy is given.", "The remaining notes are on the crystal's structure and ground state.", "At its size, the gap in r²SCAN+rVV10 is typically 20 to 40% too narrow, by our tests, and can be under half the real one."]}, "run_times": {"this_property": ["r²SCAN single point, 2 runs (12 atoms): 12 s (24 k-points) and 29 s (90 k-points) on 4 vCPUs (Intel Xeon).", "r²SCAN single point with band energies, 2 runs (12 atoms, 60 k-points): 10 s (bands at 35 k-points) and 12 s (bands at 113 k-points) on 16 vCPUs (Intel Xeon).", "r²SCAN+SOC single point with band energies (12 atoms, 36 k-points, with a search for the band edges over many further k-points): 17 s on 16 vCPUs (Intel Xeon).", "Together these used 13 vCPU-minutes."]}}